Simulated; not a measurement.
{"formula": "Sc6Ru7Al16", "space_group": "Fm-3m", "property": "Mössbauer parameters", "of": {"nucleus": "99Ru"}, "method": {"name": "r²SCAN", "program": "dft", "known_error": "In our tests its isomer shifts missed 11 measured ones by 0.06 mm/s on average, of a range of 1.9."}, "notes": ["The parameters are for atoms at rest. Velocities are for the γ ray of 89.4 keV. The coupling is eQVzz, for the excited level's tabulated quadrupole moment Q of +231 mb (Stone, IAEA, INDC(NDS)-0833, 2021). A site's number counts its element's sites in the structure's order.", "The isomer shift is against Ru metal, from the density at the nucleus by a straight line that is fitted to the measured shifts of 11 sites. Four of those are complex ions, which we calculated in salts of our own choice. We haven't compared this nucleus's calculated couplings with measured ones.", "Where the asymmetry is near 1, the signs and Vzz's axis say little."], "structure": {"cell": {"a": 12.315}, "sites": [["Sc", "24e", 0.289, 0, 0], ["Ru", "4a", 0, 0, 0], ["Ru", "24d", 0, 0.25, 0.25], ["Al", "32f", 0.1205, 0.1205, 0.1205], ["Al", "32f", 0.3351, 0.3351, 0.3351]], "relaxed_in": "r²SCAN", "starting_structure": "a calculated one from the Materials Project"}, "values": {"sites": {"Ru1": {"isomer_shift_mm_per_s": -0.23, "quadrupole_coupling_mm_per_s": 0}, "Ru2": {"isomer_shift_mm_per_s": -0.14, "quadrupole_coupling_mm_per_s": -0.22, "Vzz_1e21_V_per_m2": -2.85, "asymmetry": 0.97, "Vzz_axis": "along ⟨100⟩"}}, "mean_isomer_shift_mm_per_s": -0.16}, "ground_state": {"method": "r²SCAN", "program": "dft", "energy_above_hull_meV_per_atom": 11, "magnetic_order": "none"}, "notes_on_the_results": {"notes": ["At Ru2, a coarser mesh of k-points changes the quadrupole coupling by 0.02 mm/s.", "By Löwdin's projections, Ru1's d orbitals hold 7.79 electrons; Ru2's d orbitals hold 7.65 electrons, and dxy + dx²−y² − (dxz + dyz)/2 − dz² is −0.06, with z along the axis of Vzz. These counts move charge from anions to cations, so they compare only between sites with like neighbours, and to about 0.03 electron. A positive imbalance makes Vzz more positive, but uneven p orbitals, which aren't counted, often outweigh it."]}, "run_times": {"this_property": ["r²SCAN single point with electric field gradients (29 atoms, 6×6×6 k-mesh): 9 s on 16 vCPUs (AMD EPYC).", "r²SCAN single point with electric field gradients (29 atoms, 5×5×5 k-mesh): 15 s on 4 vCPUs (AMD EPYC).", "r²SCAN single point (29 atoms, 6×6×6 k-mesh): 11 s on 16 vCPUs (AMD EPYC).", "Together these used 6.3 vCPU-minutes."]}}